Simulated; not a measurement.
{"formula": "BaSrZrSnO6", "space_group": "F-43m", "property": "second-order optical susceptibility", "method": {"name": "r²SCAN perturbation theory to third order, for the electrons at low frequency with the ions held", "program": "The DFT code, with our own scripts for the figures over directions", "known_error": "In our tests on 17 crystals with gaps over 1.5 eV in r²SCAN, a main entry was typically 15% from the one measured with infrared light and at worst 3 times it, in NaNO₂, and small entries were far rougher."}, "notes": ["The response has local fields but no excitons, and keeps r²SCAN's own gap, which is about 5.1 eV on its k-mesh, though a mesh can miss the band edges.", "d is half of χ⁽²⁾, in Voigt's notation with x, y and z along a, b and c. Symmetry, and Kleinman's at low frequency, gives the entries that aren't listed, and all change sign in the inverted crystal.", "A powder's d is Kurtz and Perry's root mean square over orientations, which ignores phase matching. The largest d is a size, without its sign.", "Miller's ratio is the powder's d over the cube of the mean linear susceptibility.", "A direction in square brackets is a lattice vector's.", "The values leave out spin–orbit coupling.", "The remaining notes are on the crystal's structure and ground state.", "The gap in r²SCAN is typically 20 to 30% too narrow, by our tests."], "caution": "Some of these results are doubtful; see the notes after them.", "structure": {"cell": {"a": 8.27}, "sites": [["Ba", "4a", 0, 0, 0], ["Sr", "4b", 0.5, 0.5, 0.5], ["Zr", "4c", 0.25, 0.25, 0.25], ["Sn", "4d", 0.75, 0.75, 0.75], ["O", "24g", 0.5016, 0.25, 0.25]], "relaxed_in": "r²SCAN", "starting_structure": "a calculated one from the Materials Project"}, "values": {"powder_d_pm_per_V": 0.06, "largest_d_with_pump_and_harmonic_polarised_alike_pm_per_V": 0.09, "light_polarised_for_that_d": "along [111]", "d_pm_per_V": {"d14": 0.08}, "refractive_index": 2.029, "miller_ratio_pm_per_V": 0.002}, "ground_state": {"method": "r²SCAN", "program": "dft", "energy_above_hull_meV_per_atom": 20, "magnetic_order": "none"}, "notes_on_the_results": {"notes": ["A vibration at Γ is imaginary, at 112i cm⁻¹, so in r²SCAN the crystal would distort, unless zero-point motion or heat holds it. The values are for the structure as it stands."]}, "run_times": {"this_property": ["r²SCAN DFPT Raman tensors and χ⁽²⁾ with their ground state (10 atoms, 3×3×3 k-mesh, 4×4×4 k-mesh for the density and further k-points of its own for the field's response): 18 s on 16 vCPUs (Intel Xeon)."]}}